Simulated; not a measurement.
{"formula": "KAgBiCl6", "space_group": "C2", "property": "effective masses", "method": {"name": "r²SCAN+rVV10 without spin–orbit coupling or phonons, as the bare bands' conductivity masses, averaged over each edge's carriers at 300 K", "program": "The DFT code and BoltzTraP2 26.3.1"}, "notes": ["A carrier's mass is the harmonic mean over directions.", "The distance to the next band is the least at one k-point, among the states within 0.1 eV of the edge.", "The moments are held in their order, which a real crystal may have lost at 300 K. Another order, even of nearly the same energy, can halve or double a heavy mass.", "Values are capped at 50 mₑ. A heavier mass is only rough, and the interpolation's noise can make it far too light.", "The remaining notes are on the crystal's structure and ground state.", "Without a U, the gap in r²SCAN+rVV10 of a compound with moments on an open d shell can be several times too narrow.", "r²SCAN+rVV10 can choose the wrong magnetic order, or give one to a crystal that really has none."], "caution": "Some of these results are doubtful; see the notes after them.", "values": {"electron_mass_mₑ": 13, "electron_masses_by_direction_mₑ": {"along b": 9.5, "at 8° from [101]": 12, "at 13° from [10−1]": 24}, "electron_density_of_states_mass_mₑ": 6.2, "effective_density_of_conduction_states_at_300_K_per_cm3": 3.8e+20, "distance_to_the_next_conduction_band_of_its_spin_eV": 3.43, "hole_mass_mₑ": 16, "hole_masses_by_direction_mₑ": {"at 16° from [101]": 11, "along b": 12, "at 21° from [10−1]": "over 50"}, "hole_density_of_states_mass_mₑ": 11, "effective_density_of_valence_states_at_300_K_per_cm3": 9.1e+20, "distance_to_the_next_valence_band_of_its_spin_eV": 0.01}, "structure": {"cell": {"a": 7.134, "b": 11.601, "c": 6.555, "beta": 93.84}, "sites": [["K", "2a", 0, 0, 0], ["Ag", "2b", 0, 0.3234, 0.5], ["Bi", "2b", 0, 0.6651, 0.5], ["Cl", "4c", 0.1258, 0.4735, 0.7378], ["Cl", "4c", 0.177, 0.8064, 0.755], ["Cl", "4c", 0.1769, 0.1741, 0.7066]], "relaxed_in": "r²SCAN+rVV10", "starting_structure": "a calculated one from the Alexandria database"}, "ground_state": {"method": "r²SCAN+rVV10", "program": "dft", "energy_above_hull_meV_per_atom": 47, "magnetic_order": "antiferromagnetic"}, "notes_on_the_results": {"notes": ["Holes: 11.2 mₑ at 16° from [101], 12.5 along b and 50 at 21° from [10−1], with a harmonic mean of 15.9. Their density-of-states mass, with all bands and valleys, is 11.0 mₑ. At the edge's own wavevector, the next band of its spin lies 0.19 eV lower. Among the states within 0.1 eV of the edge, that vertical distance falls to about 0.01 eV.", "The gap of these bands, 0.65 eV, is well under HSE06's, 1.49, so their edges may be other states than the real ones, or have other shapes.", "The magnetic cell is twice as large as the crystal's primitive cell. That folds the bands, so the next band can be the same one, brought from another wavevector."], "on_the_method": {"known_error": "We have no test on magnets or on bands as narrow as its electrons' and holes', whose masses depend strongly on the functional, and whose real carriers often hop as small polarons."}}, "run_times": {"this_property": ["r²SCAN+rVV10 single point with band energies, 6 runs (18 atoms, 72 k-points, spin-polarised): from 31 s (bands at 36 k-points) to 5.5 min (bands at 320 k-points) on 16 vCPUs (Intel Xeon), summing to 14 min.", "BoltzTraP2, band interpolation and Boltzmann transport (18 atoms, 12 bands, 222 irreducible k-points): 3 s on 4 vCPUs (AMD EPYC).", "Together these used 3.7 vCPU-hours."]}}